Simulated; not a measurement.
{"formula": "MgTi2O5", "space_group": "Cmcm", "property": "the elastic constants, and the bulk, shear and Young's moduli", "method": {"name": "small strains, starting from the crystal as relaxed in vdW-DF2", "program": "VASP 6.6.1", "run_in": "vdW-DF2", "as_run": ["VASP strained the relaxed crystal, in vdW-DF2."], "in_general": "The cell is strained slightly along each independent direction, its atoms are relaxed, and the elastic constants are read from the stresses, in the ground state's own method and magnetic order. The moduli are Hill's means for a dense polycrystal at 0 K. They say how a perfect crystal gives at first, and nothing of when it yields or breaks. Our DFT code, VASP or ABINIT gives the forces and stresses, and our own scripts fit the constants to them. Outside our DFT code they also relax the atoms, and they correct VASP's stress for its cutoff.", "caveats": ["Real samples have Mg and Ti partly exchanged. This is the fully ordered structure."]}, "notes": ["VASP strained the relaxed crystal, in vdW-DF2."], "values": {"bulk_modulus_in_GPa": 152, "shear_modulus_in_GPa": 70, "Young's_modulus_in_GPa": 181}, "structure": {"cell": {"a": 3.781, "b": 9.934, "c": 10.267}, "sites": [["Mg", "4c", 0, 0.1932, 0.25], ["Ti", "8f", 0, 0.132, 0.5689], ["O", "4c", 0, 0.7817, 0.25], ["O", "8f", 0, 0.0462, 0.1131], ["O", "8f", 0, 0.3143, 0.063]], "relaxed_in": "vdW-DF2", "starting_structure": "a calculated one from the Materials Project"}, "notes_on_the_results": {"notes": ["Elastic constants in GPa (atoms relaxed under strains of about 1%, x along a and y in the plane of a and b): C₁₁ = 286, C₁₂ = 136, C₁₃ = 98.6, C₂₂ = 254, C₂₃ = 77.8, C₃₃ = 228, C₄₄ = 67.8, C₅₅ = 81.5, C₆₆ = 53.0.", "A polycrystal, by Hill's mean: bulk modulus 152 GPa, shear modulus 69.6 GPa, Young's modulus 181 GPa, Poisson's ratio 0.30."]}, "run_times": {"this_calculation": ["The learned potential PET-OMat, finite-difference Hessian to precondition DFT's relaxation, 7 runs (16 atoms): 10 to 14 s each on 4 vCPUs (Intel Xeon), summing to 75 s.", "VASP, vdW-DF2 relaxation in a fixed cell for the elastic constants, 7 runs (16 atoms, 96 k-points): from 2.2 min (2 steps) to 5.1 min (3 steps) on 32 vCPUs, summing to 26 min.", "Together these used 14 vCPU-hours."]}}